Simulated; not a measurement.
{"formula": "CaPdAs", "space_group": "P6_3/mmc", "property": "optical response and colour of a metal", "method": {"name": "r²SCAN", "program": "dft", "known_error": "In our tests on 21 metals, its reflectance near 633 nm missed the measured one by 4 percentage points in the median, but by 19 to 28 in copper, TiN and AuAl₂, and in an earlier test by 38 in VN."}, "notes": ["The spectrum is that of independent particles, without local fields or spin–orbit coupling. The free electrons' damping isn't calculated, but taken as 0.1 eV. The transitions between bands are smeared by 0.1 eV, and their lifetimes, which would smooth peaks and dips, are left out.", "A reflectance is a flat surface's at normal incidence, and the colour is that of its mirror reflection in daylight. They and ε are means over polarisations. The film is free-standing and has that mean ε, and the sunlight is AM1.5G. The sphere is far smaller than the wavelength, and a value for a range is a mean over photon energy. The dip is the lowest clear local minimum from 390 to 750 nm, and its place is only rough.", "The lowest plasmon is taken as the first energy at which ε₁ rises through zero with an ε₂ under 2, or under 5 if that zero is sharp. The strongest peak of energy loss can lie far higher."], "structure": {"cell": {"a": 4.23, "c": 8.278}, "sites": [["Ca", "2a", 0, 0, 0], ["Pd", "2c", "1/3", "2/3", 0.25], ["As", "2d", "1/3", "2/3", 0.75]], "relaxed_in": "r²SCAN", "starting_structure": "a calculated one from the Alexandria database"}, "values": {"unscreened_plasma_energy_of_free_electrons_eV": 5.01, "least_unscreened_plasma_energy_over_polarisations_eV": 2.04, "polarisation_of_plasmon_and_onset": "across c", "lowest_plasmon_eV": 1.82, "interband_onset_eV": null, "width_of_clear_window_above_plasmon_eV": 0.0, "reflectance_percent": {"450 nm": 37, "550 nm": 42, "633 nm": 38, "650 nm": 35}, "permittivity_at_633_nm": {"ε1": 4.7, "ε2": 9.6}, "dip_in_reflectance": {"wavelength_nm": 670, "reflectance_percent": 31}, "interband_ε2": {"0.5 eV": 5.0, "0.75 eV": 11, "1 eV": 18, "1.25 eV": 4.0, "1.5 eV": 1.8, "2 eV": 9.9, "3 eV": 8.1, "5 eV": 6.5}, "colour_CIELAB": {"L*": 70, "a*": -3, "b*": 4, "C*": 5}, "sunlight_absorbed_by_an_opaque_piece_percent": 48, "daylight_through_a_10_nm_film_percent": 42, "width_of_hyperbolic_range_eV": 0.78, "absorption_of_a_small_sphere_in_water_um2_per_um3": {"400 to 700 nm": 24, "700 to 1350 nm": 8.6}, "mean_interband_ε2_from_800_to_2500_nm": 8.8}, "ground_state": {"method": "r²SCAN", "program": "dft", "energy_above_hull_meV_per_atom": 10, "magnetic_order": "none"}, "notes_on_the_results": {"notes": ["The free electrons' plasma energy is 5.01 eV (6.0 across c and 2.0 along c). The plasmon is given for light polarised across c, where the crystal conducts best. With the transitions between bands, the lowest plasmon lies at 1.82 eV, where that polarisation's ε₁ rises through zero and ε₂, with the free electrons' part, is 4.1. With such a loss a zero counts only if its width is under a fifth of its energy, and this one's width is 0.28 eV, which depends on the assumed damping. By axis, the lowest plasmons are: 1.82 eV across c and none under 8 eV (a zero at 0.62 eV is too damped) along c.", "Up to 8 eV, the mean ε₂ of the transitions between bands has local peaks of 21 at 0.9 eV, 10 at 2.1 eV and 9.4 at 4.1 eV. For light polarised across c, the ε₂ of the transitions between bands is already over 1 at 0.3 eV, the lowest energy that is looked at, so no onset is given. It is over 1 at the plasmon, so no clear window, in which it would stay under 1, opens there.", "At 633 nm, depending on the polarisation, it reflects 37% across c and 39% along c, a contrast of 2 points.", "Between 0.5 and 5 eV, a small sphere of it in water absorbs with its most prominent peak at 3.29 eV, where its cross-section for each volume is 60 μm² per μm³ and ε is −2.0 + 3.9i for the polarisation that absorbs most. The sphere's plasmon needs ε₁ near −3.5 and a small ε₂.", "From 0.95 eV to 1.73 eV the crystal is hyperbolic: ε₁ is negative for one polarisation and positive for another, and in both larger in size than ε₂. The loss matters least at 1.56 eV, where ε is −10 + 2.7i across c and 14 + 1.1i along c. Its lower end is set by the negative ε₁, and just beyond it ε is −33 + 34i across c. Its upper end is set by the negative ε₁, and just beyond it ε is −2.7 + 2.7i across c.", "The remaining notes are on the crystal's structure and ground state.", "The crystal lies 10 meV per atom above another structure of this formula, one built by analogy with a form of BaPdAs, in space group P-6m2."]}, "run_times": {"this_property": ["r²SCAN single point with independent-particle optics (6 atoms, 600 k-points, 101 bands, k·p interpolation between the k-points): 94 s on 4 vCPUs (Intel Xeon)."]}}